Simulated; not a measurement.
{"series": "Capture at the levels of Al_Sn in rutile SnO₂", "what_changes": "the charge", "about": "These values are gathered from the members' own records, and the series may have further members that aren't given here. A pair of members is compared in the methods that have both. The methods disagree on it if two put it in opposite orders, each by more than any stated margin, and it's otherwise too close to tell if one is within that margin. Signs are counted likewise. A percentage is null where the mean size is within the margin. Agreement between methods doesn't show that they're right.", "quantities": [{"quantity": "the level above the valence band, in eV", "methods_and_checks": ["DFT, in supercells of 120 to 224 sites, with the screened hybrid HSE06, r²SCAN with 1/ε∞ of exact exchange (DD-r²SCAN), the middle-range hybrid HISS and plain r²SCAN. Each has its own band edges and its own curves, along the line between the two charges' minima. A small v is a vacancy. HSE06's levels passed their lab check, missing 55 measured ones, mostly in Si, Ge and GaN, by 0.13 eV on average (10% of the gap), while HISS's and r²SCAN's failed it. HSE06's differences within a host missed by 0.14 eV, nearly their own mean size, its only three in oxides were about 0.4 eV too shallow, and no gate oxide or silicon nitride was checked."], "members": [{"member": "(+1/0)", "note": "Its own record has further notes.", "HSE06": 0.29, "DD-r²SCAN": 0.96, "HISS": 0.97}, {"member": "(0/-1)", "note": "Its own record has further notes.", "HSE06": 0.76, "DD-r²SCAN": 1.42, "HISS": 1.42, "r²SCAN": 0.2}], "agreement": {"margin": 0.03, "all methods": {"on_each_member's_sign": {"agree": 2, "disagree": 0}, "on_each_pair's_order": {"disagree": 0}}, "DD-r²SCAN against HSE06": {"on_each_member's_sign": {"agree": 2, "disagree": 0}, "on_each_pair's_order": {"disagree": 0}, "mean_difference": 0.665, "mean_absolute_difference_as_percent_of_the_mean_size": 126.7, "mean_absolute_difference_in_changes_between_members_as_percent_of_their_mean_size": 2.1}, "HISS against HSE06": {"on_each_member's_sign": {"agree": 2, "disagree": 0}, "on_each_pair's_order": {"disagree": 0}, "mean_difference": 0.67, "mean_absolute_difference_as_percent_of_the_mean_size": 127.6, "mean_absolute_difference_in_changes_between_members_as_percent_of_their_mean_size": 4.3}}}, {"quantity": "the mean of the two charges' relaxation energies, in eV", "methods_and_checks": ["DFT, in supercells of 120 to 224 sites, with the screened hybrid HSE06, r²SCAN with 1/ε∞ of exact exchange (DD-r²SCAN), the middle-range hybrid HISS and plain r²SCAN. Each has its own band edges and its own curves, along the line between the two charges' minima. A small v is a vacancy. These missed their lab check: 20 in HSE06, mostly in GaN, were too large by 0.17 eV on average (53% of their mean), as an offset and not a factor, though changes within a host were good to 28%."], "members": [{"member": "(+1/0)", "note": "Its own record has further notes. HSE06's and DD-r²SCAN's rest on an extended curve.", "HSE06": 1.1, "DD-r²SCAN": 1.31, "HISS": 1.44}, {"member": "(0/-1)", "note": "Its own record has further notes. HSE06's and r²SCAN's rest on an extended curve.", "HSE06": 1.15, "DD-r²SCAN": 1.23, "HISS": 1.42, "r²SCAN": 0.36}], "agreement": {"margin": 0.03, "all methods": {"on_each_member's_sign": {"agree": 2, "disagree": 0}, "on_each_pair's_order": {"agree": 0}}, "DD-r²SCAN against HSE06": {"on_each_member's_sign": {"agree": 2, "disagree": 0}, "on_each_pair's_order": {"agree": 0}, "mean_difference": 0.145, "mean_absolute_difference_as_percent_of_the_mean_size": 12.9, "mean_absolute_difference_in_changes_between_members_as_percent_of_their_mean_size": 260.0}, "HISS against HSE06": {"on_each_member's_sign": {"agree": 2, "disagree": 0}, "on_each_pair's_order": {"agree": 0, "disagree": 0}, "mean_difference": 0.305, "mean_absolute_difference_as_percent_of_the_mean_size": 27.1, "mean_absolute_difference_in_changes_between_members_as_percent_of_their_mean_size": 140.0}}}, {"quantity": "the classical barrier to capturing an electron, in eV, where the level is in the gap and the curves give one under 2.5", "methods_and_checks": ["DFT, in supercells of 120 to 224 sites, with the screened hybrid HSE06, r²SCAN with 1/ε∞ of exact exchange (DD-r²SCAN), the middle-range hybrid HISS and plain r²SCAN. Each has its own band edges and its own curves, along the line between the two charges' minima. A small v is a vacancy. These missed their lab check: half of 16 in HSE06 were 0.12 to 2.3 eV where the measured activation energy is under 0.09, so a high one doesn't show that the real capture is slow."], "members": [{"member": "(+1/0)", "note": "Its own record has further notes. HSE06's is 0.8 to 1.2, by where the extension begins. DD-r²SCAN's and HISS's rest on an extended curve. In HSE06 the carrier moves to other atoms on the way to the conduction band, and the curves follow it."}, {"member": "(0/-1)", "note": "Its own record has further notes."}]}, {"quantity": "the classical barrier to capturing a hole, in eV, where the level is in the gap and the curves give one under 2.5", "methods_and_checks": ["DFT, in supercells of 120 to 224 sites, with the screened hybrid HSE06, r²SCAN with 1/ε∞ of exact exchange (DD-r²SCAN), the middle-range hybrid HISS and plain r²SCAN. Each has its own band edges and its own curves, along the line between the two charges' minima. A small v is a vacancy. These missed their lab check: half of 16 in HSE06 were 0.12 to 2.3 eV where the measured activation energy is under 0.09, so a high one doesn't show that the real capture is slow."], "members": [{"member": "(+1/0)", "note": "Its own record has further notes. HSE06's and DD-r²SCAN's rest on an extended curve.", "DD-r²SCAN": 0.02, "HISS": 0.04}, {"member": "(0/-1)", "note": "Its own record has further notes. HSE06's, DD-r²SCAN's, HISS's and r²SCAN's rest on an extended curve.", "HSE06": 0.02, "DD-r²SCAN": 0.01, "HISS": 0.0, "r²SCAN": 0.02}]}]}